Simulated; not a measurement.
{"series": "Rh(CH3)Cl2* + H* → RhCl2* + CH4*, on the clean faces of conductors", "what_changes": "the face", "about": "These values are gathered from the members' own records, and the series may have further members that aren't given here. A pair of members is compared in the methods that have both. The methods disagree on it if two put it in opposite orders, each by more than any stated margin, and it's otherwise too close to tell if one is within that margin. Signs are counted likewise. A percentage is null where the mean size is within the margin. Agreement between methods doesn't show that they're right.", "quantities": [{"quantity": "the reaction's energy, in eV", "methods_and_checks": ["Plane-wave PAW DFT. rev-vdW-DF2 made the structures and vibrations, from starts that learned potentials proposed, and r²SCAN+rVV10, optB88-vdW and RPBE are single points on those structures. optB88-vdW is close kin to rev-vdW-DF2, so their agreement shows little, and RPBE has no dispersion, so it binds large fragments too weakly. A star marks what is adsorbed. Each fragment is alone in its cell on a clean face, where a film that grows is crowded and rough. Energies are electronic, with no zero-point energy unless they say so. Against 9 binding energies of H, O and small molecules on Ru, Rh and Ir, derived from measurements, the mean absolute error was 0.33 eV (29% of the mean size) in rev-vdW-DF2, 0.49 (43%) in r²SCAN+rVV10, 0.33 (29%) in optB88-vdW and 0.29 (25%) in RPBE. In rev-vdW-DF2, all of them were too strong. RPBE's error is mostly that of NH₃ and two alkanes, which it binds too weakly or not at all. In rev-vdW-DF2, 7 differences between them of over 0.2 eV (0.61 on average) were 25% off, and 100% had the right sign. So rev-vdW-DF2 missed our pass mark (0.2 eV and 25%, with differences under 50% off and 85% right in sign). Trends between faces are barely tested. No measured case had a halogen, a precursor or a large ligand, or was on Mo or a compound. In all 26 whole reactions that were checked against tabulated enthalpies (of metal halides, carbonyls and RuO₄), all four methods put the way from the gaseous precursor to the film too far uphill, by a mean 1.6 to 1.9 eV a molecule (47% to 57% of the mean size). Their spread doesn't show this error, and how it's shared among the steps is unknown."], "members": [{"member": "Rh(111)", "rev-vdW-DF2": -0.15, "r²SCAN+rVV10": -0.01, "optB88-vdW": -0.26, "RPBE": -0.45}, {"member": "RhAl(110)", "rev-vdW-DF2": -0.44, "r²SCAN+rVV10": -0.4, "optB88-vdW": -0.55, "RPBE": -0.73}], "agreement": {"margin": 0.05, "all methods but RPBE": {"on_each_member's_sign": {"agree": 1, "disagree": 0, "too_close_to_tell": 1}, "on_each_pair's_order": {"agree": 1, "disagree": 0}}, "all methods": {"on_each_member's_sign": {"agree": 1, "disagree": 0, "too_close_to_tell": 1}, "on_each_pair's_order": {"agree": 1, "disagree": 0}}, "r²SCAN+rVV10 against rev-vdW-DF2": {"on_each_member's_sign": {"agree": 1, "disagree": 0, "too_close_to_tell": 1}, "on_each_pair's_order": {"agree": 1, "disagree": 0}, "mean_difference": 0.09, "mean_absolute_difference_as_percent_of_the_mean_size": 30.5, "mean_absolute_difference_in_changes_between_members_as_percent_of_their_mean_size": 34.5}, "optB88-vdW against rev-vdW-DF2": {"on_each_member's_sign": {"agree": 2, "disagree": 0}, "on_each_pair's_order": {"agree": 1, "disagree": 0}, "mean_difference": -0.11, "mean_absolute_difference_as_percent_of_the_mean_size": 37.3, "mean_absolute_difference_in_changes_between_members_as_percent_of_their_mean_size": 0.0}, "RPBE against rev-vdW-DF2": {"on_each_member's_sign": {"agree": 2, "disagree": 0}, "on_each_pair's_order": {"agree": 1, "disagree": 0}, "mean_difference": -0.295, "mean_absolute_difference_as_percent_of_the_mean_size": 100.0, "mean_absolute_difference_in_changes_between_members_as_percent_of_their_mean_size": 3.4}}}, {"quantity": "the barrier, as the rise from the reactants to the highest of them, the top and the products, in eV", "methods_and_checks": ["Plane-wave PAW DFT. rev-vdW-DF2 made the structures and vibrations, from starts that learned potentials proposed, and r²SCAN+rVV10, optB88-vdW and RPBE are single points on those structures. optB88-vdW is close kin to rev-vdW-DF2, so their agreement shows little, and RPBE has no dispersion, so it binds large fragments too weakly. A star marks what is adsorbed. Each fragment is alone in its cell on a clean face, where a film that grows is crowded and rough. Energies are electronic, with no zero-point energy unless they say so. Against 15 barriers of small molecules on Ru, Rh, Ir and NiAl, derived from measurements (three are those of functionals that match molecular beams, one of them RPBE), the mean absolute error was 0.41 eV (46% of the mean size) in rev-vdW-DF2, 0.50 (55%) in r²SCAN+rVV10, 0.35 (39%) in optB88-vdW and 0.16 (18%) in RPBE. On average rev-vdW-DF2 put the 7 from the gas 0.56 eV (77%) too low, the 5 splittings on the surface 0.29 eV (31%) too low and the 3 recombinations 0.28 eV (22%) too high. In rev-vdW-DF2, 29 differences between them of over 0.2 eV (0.87 on average) were 58% off, and 86% had the right sign. So rev-vdW-DF2 missed our pass mark (0.2 eV and 25%, with differences under 50% off and 85% right in sign). RPBE met it. Trends between faces are barely tested. No measured case had a halogen, a precursor or a large ligand, or was on Mo or a silicide. In all 26 whole reactions that were checked against tabulated enthalpies (of metal halides, carbonyls and RuO₄), all four methods put the way from the gaseous precursor to the film too far uphill, by a mean 1.6 to 1.9 eV a molecule (47% to 57% of the mean size). Their spread doesn't show this error, and how it's shared among the steps is unknown."], "members": [{"member": "Rh(111)", "rev-vdW-DF2": 0.59, "r²SCAN+rVV10": 0.7, "optB88-vdW": 0.52, "RPBE": 0.36}, {"member": "RhAl(110)", "rev-vdW-DF2": 0.73, "r²SCAN+rVV10": 0.75, "optB88-vdW": 0.73, "RPBE": 0.76}], "agreement": {"margin": 0.05, "all methods but RPBE": {"on_each_member's_sign": {"agree": 2, "disagree": 0}, "on_each_pair's_order": {"agree": 0, "disagree": 0, "too_close_to_tell": 1}}, "all methods": {"on_each_member's_sign": {"agree": 2, "disagree": 0}, "on_each_pair's_order": {"agree": 0, "disagree": 0, "too_close_to_tell": 1}}, "r²SCAN+rVV10 against rev-vdW-DF2": {"on_each_member's_sign": {"agree": 2, "disagree": 0}, "on_each_pair's_order": {"agree": 0, "disagree": 0, "too_close_to_tell": 1}, "mean_difference": 0.065, "mean_absolute_difference_as_percent_of_the_mean_size": 9.8, "mean_absolute_difference_in_changes_between_members_as_percent_of_their_mean_size": 64.3}, "optB88-vdW against rev-vdW-DF2": {"on_each_member's_sign": {"agree": 2, "disagree": 0}, "on_each_pair's_order": {"agree": 1, "disagree": 0}, "mean_difference": -0.035, "mean_absolute_difference_as_percent_of_the_mean_size": 5.3, "mean_absolute_difference_in_changes_between_members_as_percent_of_their_mean_size": 50.0}, "RPBE against rev-vdW-DF2": {"on_each_member's_sign": {"agree": 2, "disagree": 0}, "on_each_pair's_order": {"agree": 1, "disagree": 0}, "mean_difference": -0.1, "mean_absolute_difference_as_percent_of_the_mean_size": 19.7, "mean_absolute_difference_in_changes_between_members_as_percent_of_their_mean_size": 185.7}}}]}